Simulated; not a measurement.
{"formula": "NiAgIn4", "space_group": "P4/mmm", "property": "plasma frequency and Fermi velocity", "method": {"name": "r²SCAN", "program": "The DFT code and BoltzTraP2 26.3.1", "known_error": "In our tests on 28 metals, its plasma frequencies missed the measured ones by 13% in the median and were mostly too high, most of all in the magnets Fe and FeSn, at 1.7 and 2.6 times the measured."}, "notes": ["BoltzTraP2 interpolated the bands from 390 irreducible k-points. The sums over the Fermi surface are at 300 K, without spin–orbit coupling. The plasma frequency is Drude's, unscreened. All electrons are taken to have one mean free path λ, which isn't calculated. Correlations that make electrons heavier are left out."], "values": {"plasma_frequency_eV": 6.85, "rms_fermi_velocity_1e5_m_per_s": 10.5, "resistivity_times_mean_free_path_1e-16_ohm_m2": 11.3, "lowest_plasma_frequency_eV": 6.2, "highest_plasma_frequency_eV": 7.15, "resistivity_times_mean_free_path_along_best_axis_1e-16_ohm_m2": 10.5, "resistivity_times_mean_free_path_along_worst_axis_1e-16_ohm_m2": 13.4}, "structure": {"cell": {"a": 4.442, "c": 6.573}, "sites": [["Ni", "1a", 0, 0, 0], ["Ag", "1d", 0.5, 0.5, 0.5], ["In", "4i", 0, 0.5, 0.2293]], "relaxed_in": "r²SCAN", "starting_structure": "a calculated one from the Alexandria database"}, "ground_state": {"method": "r²SCAN", "program": "dft", "energy_above_hull_meV_per_atom": 9, "magnetic_order": "none"}, "notes_on_the_results": {"notes": ["The plasma frequency is 7.15 eV in the ab plane and 6.20 along c, with a root mean square of 6.85. On their own k-mesh, these sums have 0.35 states per eV and atom at the Fermi level.", "The resistivity times λ is 10.5 × 10⁻¹⁶ Ω m² in the ab plane and 13.4 along c, with a harmonic mean of 11.3."]}, "run_times": {"this_property": ["r²SCAN single point with band energies, 2 runs (6 atoms, 384 k-points): 16 s (bands at 72 k-points) and 18 s (bands at 165 k-points) on 4 vCPUs (AMD EPYC).", "r²SCAN single point with band energies, 3 runs (6 atoms, 384 k-points): from 8 s (bands at 390 k-points) to 14 s (bands at 320 k-points) on 16 vCPUs (AMD EPYC), summing to 35 s.", "BoltzTraP2, band interpolation and Boltzmann transport, 3 runs (6 atoms): from 11 s (7 bands, 165 irreducible k-points) to 13 s (7 bands, 390 irreducible k-points) on 4 vCPUs (Intel Xeon), summing to 36 s.", "Together these used 14 vCPU-minutes."]}}